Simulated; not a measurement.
{"formula": "CaY3Pt4", "space_group": "I4/mmm", "property": "orbital make-up of the electronic states", "method": {"name": "r²SCAN, with Löwdin's projections of the states", "program": "our DFT code", "known_error": "In our tests on 61 crystals, our DFT code and VASP agreed within 0.05 eV on a centre and 1 point on a share nine times in ten, but another choice of orbitals often changes a share by 10 to 60% of itself, and typically moves a centre by 0.1 eV, or by 0.3 for an early metal's d and 0.7 for a metal's p."}, "notes": ["Our DFT code projects the states on free atoms' orbitals, made orthogonal by Löwdin's method, and our own script averages over energy, so counts and shares are approximate.", "A shell's centre is the mean energy of the middle 80% of its filled states, over all its element's atoms, and its marks are the means around their 10% and 90% points. Its count includes its share of the bonds, so a formally empty shell has one too.", "Energies are from the Fermi level, and states are counted down to −12 eV, or −17 for Y 4d. A shell may have gaps between its marks, so its centre is a mean and needn't be a level. Weight in a distant band can pull a mark far out, and the centre too.", "Densities of states are of both spins, and are converged to about 5%, except beside narrow peaks and in dips. Those at the Fermi level are averaged over about 0.1 eV, so beside a steep edge they take in its tail.", "The rest of the states lies in shells that aren't named, such as most elements' outer s, or in no orbital, as between the atoms. Most metals' empty p shells aren't projected on, so their neighbours' counts and shares take in part of that weight.", "The empty d shell of Ca is projected on for the shares, and not for the counts.", "The d shells of Ca and Y are wide enough to take in part of the neighbours' states, so their weight in the filled states and at the Fermi level can be too high.", "These states are calculated without spin–orbit coupling, which would split Pt 5d."], "caution": "The crystal's structure or ground state is in some doubt; see the notes after the results.", "structure": {"cell": {"a": 4.914, "c": 13.905}, "sites": [["Ca", "2a", 0, 0, 0], ["Y", "2b", 0, 0, 0.5], ["Y", "4e", 0, 0, 0.2478], ["Pt", "8g", 0, 0.5, 0.129]], "relaxed_in": "r²SCAN", "starting_structure": "a calculated one from the Alexandria database"}, "values": {"filled_shells": {"Y 4d": {"electrons_per_atom": 2.1, "centre_eV": -3.08, "lower_mark_eV": -4.9, "upper_mark_eV": -0.4}, "Pt 5d": {"electrons_per_atom": 9.1, "centre_eV": -3.36, "lower_mark_eV": -4.3, "upper_mark_eV": -2.2}}, "states_at_the_fermi_level_per_eV_per_atom": 0.45, "mean_states_per_eV_per_atom_in_ranges_from_the_fermi_level": {"−1.5 to 0 eV": 0.36, "−0.3 to 0 eV": 0.44, "0 to 0.3 eV": 0.49, "0 to 1.5 eV": 0.6}, "shares_at_the_fermi_level_percent": {"Y 4d": 44, "Pt 5d": 19, "Ca 3d": 7, "the rest": 30}, "states_at_the_fermi_level_per_eV_per_atom_of_its_element": {"Ca 3d": 0.25, "Y 4d": 0.52, "Pt 5d": 0.17}}, "ground_state": {"method": "r²SCAN", "program": "our DFT code", "energy_above_hull_meV_per_atom": 51, "magnetic_order": "none"}, "notes_on_the_results": {"notes": ["Within 1.5 eV of the Fermi level the density of states, per eV and atom and averaged over about 0.1 eV, is highest (0.77) at the upper end of that range. Within 1.5 eV of the Fermi level it is lowest (0.20) at −0.95 eV.", "The remaining notes are on the crystal's structure and ground state.", "Another structure of this formula, one built by analogy with a form of GdY₃Pt₄, in space group Pm, lies 45 meV per atom below the crystal."]}, "run_times": {"this_property": ["Our DFT code, r²SCAN single point with density of states, 2 runs (8 atoms, 8×8×8 k-mesh, 14×14×14 k-mesh for the density of states): 11 s each on 16 vCPUs (AMD EPYC).", "Of these, the runs added for the analysis of the shells (methods run: r²SCAN) used 2.9 vCPU-minutes.", "Of these, the runs added for the analysis of the Fermi level (methods run: r²SCAN) used 2.9 vCPU-minutes.", "A calculation may also rest on runs that weren't added for it."]}}